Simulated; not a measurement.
{"formula": "YP3O9", "space_group": "Cc", "property": "electronic permittivity and Born charges", "method": {"name": "HSE06 perturbation theory, with the ions held, on the structure from r²SCAN", "program": "dft", "known_error": "In our tests of HSE06 on 19 crystals without moments, the electronic permittivity was typically 2% from the measured one, and at worst 35% too low."}, "notes": ["The indices and the reflectance, at normal incidence, hold well below the gap and above the vibrations, and the polarisability is by Clausius and Mossotti's relation. A single permittivity is a mean over directions, and the single index and the reflectance follow from the mean electronic permittivity. The principal indices are listed lowest first, and the birefringence is their spread.", "Tensors have x along a and y in the plane of a and b, and a Born tensor is that of the atom at its site's listed position, with a row for each direction of the field. An element's sites are numbered in the structure's order.", "The structure's stability wasn't tested in HSE06.", "The remaining notes are on the crystal's structure and ground state.", "A real form can lie above another if it is made at high pressure or temperature. DFT can also misrank two forms, as r²SCAN puts rutile above anatase, and hcp Co above bcc.", "The gap in r²SCAN is typically 20 to 30% too narrow, by our tests."], "structure": {"cell": {"a": 14.229, "b": 6.743, "c": 10.078, "beta": 127.59}, "sites": [["Y", "4a", 0, 0.2332, 0], ["P", "4a", 0.152, 0.4114, 0.8349], ["P", "4a", 0.2573, 0.0822, 0.7735], ["P", "4a", 0.3469, 0.3949, 0.6623], ["O", "4a", 0.068, 0.3181, 0.8579], ["O", "4a", 0.1026, 0.4898, 0.1725], ["O", "4a", 0.1363, 0.013, 0.6322], ["O", "4a", 0.2288, 0.4285, 0.4777], ["O", "4a", 0.2505, 0.2529, 0.8774], ["O", "4a", 0.3175, 0.1855, 0.7002], ["O", "4a", 0.3438, 0.0665, 0.3966], ["O", "4a", 0.3603, 0.4527, 0.2798], ["O", "4a", 0.4487, 0.3689, 0.6582]], "relaxed_in": "r²SCAN", "starting_structure": "a calculated one from the Materials Project"}, "values": {"electronic_permittivity": 2.37, "refractive_index": 1.54, "principal_refractive_indices": [1.529, 1.537, 1.552], "birefringence": 0.023, "reflectance_below_the_gap": 0.045, "electronic_polarisability_Å3_per_formula_unit": 14.3, "electronic_permittivity_tensor": [[2.4, 0, -0.02], [0, 2.36, 0], [-0.02, 0, 2.34]], "born_charges_e": [{"site": "Y", "mean": 4.04, "tensor": [[4.25, -0.1, -0.33], [-0.03, 3.93, 0.04], [0.4, 0.13, 3.93]]}, {"site": "P1", "mean": 3.76, "tensor": [[3.84, 0.12, 0.23], [-0.06, 3.62, -0.26], [-0.54, 0.5, 3.81]]}, {"site": "P2", "mean": 3.78, "tensor": [[3.8, -0.34, 0.04], [0.43, 4.17, 0.04], [0.04, -0.21, 3.37]]}, {"site": "P3", "mean": 3.78, "tensor": [[3.81, 0.58, -0.06], [-0.31, 3.65, -0.27], [-0.39, 0.03, 3.89]]}, {"site": "O1", "mean": -1.69, "tensor": [[-2.58, -0.64, 0.56], [-0.58, -1.23, 0.23], [0.54, 0.12, -1.26]]}, {"site": "O2", "mean": -1.67, "tensor": [[-1.13, -0.05, -0.02], [0, -1.72, -0.88], [0.12, -0.92, -2.15]]}, {"site": "O3", "mean": -1.67, "tensor": [[-1.58, -0.49, -0.68], [-0.61, -1.71, -0.71], [-0.64, -0.56, -1.71]]}, {"site": "O4", "mean": -1.79, "tensor": [[-1.1, 0.23, -0.52], [0.32, -1.42, 0.96], [-0.47, 0.92, -2.84]]}, {"site": "O5", "mean": -1.75, "tensor": [[-1.91, 1.16, 0.2], [1.02, -2.21, -0.29], [0.35, -0.44, -1.12]]}, {"site": "O6", "mean": -1.8, "tensor": [[-2.05, -1.14, 0.51], [-1.12, -2.26, 0.49], [0.59, 0.55, -1.1]]}, {"site": "O7", "mean": -1.67, "tensor": [[-1.52, -0.6, -0.49], [-0.61, -1.93, -0.73], [-0.57, -0.7, -1.55]]}, {"site": "O8", "mean": -1.65, "tensor": [[-1.18, 0.04, 0.05], [-0.11, -1.76, 0.85], [0.12, 0.87, -2.01]]}, {"site": "O9", "mean": -1.68, "tensor": [[-2.64, 0.35, 0.52], [0.47, -1.12, -0.15], [0.44, -0.17, -1.26]]}]}, "ground_state": {"method": "r²SCAN", "program": "dft", "energy_above_hull_meV_per_atom": 12, "magnetic_order": "none"}, "notes_on_the_results": {"notes": ["The remaining notes are on the crystal's structure and ground state.", "The crystal lies 12 meV per atom above another structure of this formula, a measured one (COD 1533452) in space group P2_1/m."]}, "run_times": {"this_property": ["HSE06 single point (26 atoms, 12 k-points): 25 s on 16 vCPUs (AMD EPYC).", "HSE06 DFPT permittivity and Born charges with their ground state (26 atoms, 12 k-points, further k-points of its own for the field's response): 92 s on 16 vCPUs (AMD EPYC).", "Together these used 31 vCPU-minutes."]}}